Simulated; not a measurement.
{"formula": "LiSrTa2O6F", "space_group": "Imma", "property": "band gap", "method": {"name": "HSE06, without phonons or spin–orbit coupling, but for the values that name the coupling", "program": "dft"}, "notes": ["HSE06's band edges were sought on its k-mesh, at points where the ground state's bands lie at or near their edges, and where its own levels pointed to a narrower gap. So a place that symmetry doesn't fix is usually taken from those bands, and is only rough.", "The change that spin–orbit coupling makes to the gap is from HSE06 made self-consistent with it.", "Coordinates of k are in the reciprocal axes of the conventional cell."], "values": {"band_gap_eV": 5.29, "gap_type": "indirect", "valence_top_at": "near k = (0, 0.75, 0)", "conduction_bottom_at": "Γ", "least_direct_gap_eV": 5.62, "least_direct_gap_at": "zone-boundary point k = (0, 0.5, 0.5)", "band_gap_with_spin_orbit_eV": 5.22, "least_direct_gap_with_spin_orbit_eV": 5.45}, "structure": {"cell": {"a": 7.352, "b": 7.449, "c": 10.438}, "sites": [["Li", "4c", 0.25, 0.25, 0.25], ["Sr", "4a", 0, 0, 0], ["Ta", "4b", 0, 0, 0.5], ["Ta", "4d", 0.25, 0.25, 0.75], ["O", "4e", 0, 0.25, 0.4384], ["O", "4e", 0, 0.25, 0.8212], ["O", "16j", 0.1941, 0.0603, 0.6244], ["F", "4e", 0, 0.25, 0.1502]], "relaxed_in": "r²SCAN", "starting_structure": "a calculated one from the Materials Project"}, "ground_state": {"method": "r²SCAN", "program": "dft", "energy_above_hull_meV_per_atom": 30, "band_gap_eV": 4.21, "band_gap_with_spin_orbit_eV": 4.14, "magnetic_order": "none"}, "notes_on_the_results": {"on_the_method": {"known_error": "In our tests on 35 oxides of early transition metals to which it gave over 4 eV, HSE06's gap was always wider than the measured one, mostly an edge of absorption, by 1.0 eV on average."}}, "run_times": {"this_property": ["HSE06 single point with band energies, 2 runs (22 atoms, 16 k-points): 14 s (bands at 2 k-points) and 31 s (bands at 7 k-points) on 16 vCPUs.", "HSE06+SOC single point with band energies (22 atoms, 16 k-points, bands at 2 k-points): 61 s on 32 vCPUs (AMD EPYC).", "Together these used 45 vCPU-minutes."]}}